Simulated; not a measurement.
{"formula": "Cu6Ga2Al", "space_group": "C2/m", "property": "electric field gradients and quadrupole couplings", "method": {"name": "r²SCAN", "program": "dft", "known_error": "In our tests on 74 crystals, 83 quadrupole couplings of various elements lay typically 10% from the measured ones, and within 25% four times in five, though small ones can be far off."}, "notes": ["The gradients are for atoms at rest. Vzz is the tensor's principal value of largest size. A coupling is the size of eQVzz/h, for the isotope's tabulated quadrupole moment Q (Stone, IAEA, INDC(NDS)-0833, 2021). A site's number counts its element's sites in the structure's order."], "caution": "Some of these results are doubtful; see the notes after them.", "structure": {"cell": {"a": 7.866, "b": 3.799, "c": 7.725, "beta": 103.54}, "sites": [["Cu", "4i", 0.0006, 0, 0.6652], ["Cu", "4i", 0.3317, 0, 0.1089], ["Cu", "4i", 0.3346, 0, 0.4434], ["Ga", "4i", 0.3291, 0, 0.7634], ["Al", "2a", 0, 0, 0]], "relaxed_in": "r²SCAN", "starting_structure": "a calculated one from the Alexandria database"}, "values": {"sites": {"Cu1": {"Vzz_1e21_V_per_m2": 1.29, "asymmetry": 0.03, "Vzz_axis": "at 50° to its shortest bond (to Ga)", "isotope": "63Cu", "quadrupole_coupling_size_MHz": 6.87, "highest_NQR_line_MHz": 3.44}, "Cu2": {"Vzz_1e21_V_per_m2": 2.18, "asymmetry": 0.5, "Vzz_axis": "at 32° to its shortest bond (to Al)", "isotope": "63Cu", "quadrupole_coupling_size_MHz": 11.6, "highest_NQR_line_MHz": 6.03}, "Cu3": {"Vzz_1e21_V_per_m2": 1.3, "asymmetry": 0.07, "Vzz_axis": "along c (along its bonds to Cu and Ga)", "isotope": "63Cu", "quadrupole_coupling_size_MHz": 6.91, "highest_NQR_line_MHz": 3.46}, "Ga": {"Vzz_1e21_V_per_m2": 1.16, "asymmetry": 0.02, "isotope": "69Ga", "quadrupole_coupling_size_MHz": 4.8, "highest_NQR_line_MHz": 2.4}, "Al": {"Vzz_1e21_V_per_m2": -0.49, "asymmetry": 0.0, "isotope": "27Al", "quadrupole_coupling_size_MHz": 1.75, "highest_NQR_line_MHz": 0.524}}}, "ground_state": {"method": "r²SCAN", "program": "dft", "energy_above_hull_meV_per_atom": 60, "magnetic_order": "none"}, "notes_on_the_results": {"notes": ["At Cu1, a coarser mesh of k-points changes the gradient by 6%.", "At Cu3, a coarser mesh of k-points changes the gradient by 7%.", "By Löwdin's projections, Cu1's d orbitals hold 9.75 electrons, and dxy + dx²−y² − (dxz + dyz)/2 − dz² is +0.02, with z along the axis of Vzz; Cu2's d orbitals hold 9.72 electrons, and dxy + dx²−y² − (dxz + dyz)/2 − dz² is +0.03, with z along the axis of Vzz; Cu3's d orbitals hold 9.77 electrons, and dxy + dx²−y² − (dxz + dyz)/2 − dz² is +0.02, with z along the axis of Vzz. These counts move charge from anions to cations, so they compare only between sites with like neighbours, and to about 0.03 electron. A positive imbalance makes Vzz more positive, but uneven p orbitals, which aren't counted, often outweigh it.", "At Ga and Al, a coarser mesh of k-points may change the gradient by up to a quarter, or by 0.04 × 10²¹ V/m² where it is small."]}, "run_times": {"this_property": ["r²SCAN single point with electric field gradients, 2 runs (9 atoms): 28 s (1,920 k-points) and 60 s (3,872 k-points) on 16 vCPUs (AMD EPYC).", "r²SCAN single point (9 atoms, 800 k-points): 15 s on 16 vCPUs (AMD EPYC).", "Together these used 27 vCPU-minutes."]}}